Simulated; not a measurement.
{"formula": "Hf2Ni3Al", "space_group": "P6_3/mmc", "property": "Bader charges", "method": {"name": "r²SCAN, with Bader's analysis of the density", "program": "our DFT code", "known_error": "In our tests on over 100 crystals, our DFT code's and VASP's mean charges of an element differed by 0.01 e in the median, and by about 0.3 e at most, in perchlorates, where our DFT code's match a calculation with all the electrons."}, "notes": ["A Bader charge is not an oxidation state: in a salt it's usually smaller, and in an alloy it also counts how the atoms share the space.", "Our own script averages the atoms' charges, and gives any maximum of the density on a bond between two like atoms of a non-metal or metalloid to those atoms.", "Electrons between the atoms, as in an electride, count as an atom's unless the density has a maximum there.", "The values leave out spin–orbit coupling."], "values": {"mean_charges_e": {"Hf": 1.37, "Ni": -1.32, "Al": 1.24}, "mean_basin_volumes_Å3": {"Hf": 14.2, "Ni": 16.1, "Al": 8.3}}, "structure": {"cell": {"a": 5.005, "c": 7.843}, "sites": [["Hf", "4f", "1/3", "2/3", 0.0582], ["Ni", "6h", 0.8297, 0.6594, 0.25], ["Al", "2a", 0, 0, 0]], "relaxed_in": "r²SCAN", "starting_structure": "a calculated one from the Alexandria database"}, "ground_state": {"method": "r²SCAN", "program": "our DFT code", "energy_above_hull_meV_per_atom": 59, "magnetic_order": "none"}, "run_times": {"this_property": ["Our DFT code, r²SCAN single point with Bader charges (12 atoms, 700 k-points): 58 s on 4 vCPUs (Intel Xeon)."]}}